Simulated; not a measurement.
{"formula": "MnPtTiO6", "space_group": "P-31c", "property": "magnetic ordering temperature, exchange couplings and magnons", "method": {"name": "r²SCAN+U (U = 1.7 eV on Mn and 1.4 eV on Ti) fit to collinear orders' energies, with a classical Monte Carlo", "program": "The DFT code and UppASD 6.0.2", "known_error": "On oxides and fluorides with a U it was mostly too low, and came within a quarter of the measured ordering temperature for 7 of 9 in our first test but only 1 of 11 in a second, where it gave 0.1 to 2 times the measured one, and it was far too high for a ferromagnetic iodide."}, "notes": ["The couplings are from the energies of collinear orders, with the relaxed crystal held. 11 runs were made, in cells of up to 36 atoms. The k-meshes have 24 to 75 points.", "The magnons are from linear spin-wave theory without anisotropy.", "The Curie–Weiss temperature is much rougher than an ordering temperature, and can have the wrong sign where couplings compete.", "A coupling's neighbours are the number of such pairs that an atom of its first site has, on average.", "With the same couplings, quantum spins S would have mean-field and Curie–Weiss temperatures (S + 1)/S times as large as these classical ones.", "With a U the couplings and magnons may still be too strong. Classical spins order too low, which can hide that in the temperature.", "The values leave out spin–orbit coupling.", "The remaining notes are on the crystal's structure and ground state.", "In our tests on oxides, the gap in r²SCAN with a U missed measured ones by 0.5 eV on average, and was about as often too wide as too narrow.", "r²SCAN+U can choose the wrong magnetic order, or give one to a crystal that really has none."], "values": {"neel_temperature_K": 22, "mean_field_temperature_K": 30, "curie_weiss_temperature_K": -42, "model_keeps_the_order": true, "magnon_bandwidth_meV": 6.2, "fastest_magnon_speed_km_per_s": 4.1, "slowest_magnon_speed_km_per_s": 2.1, "mean_spins_with_what_they_induce_μB": {"Mn": 3.0}, "chief_couplings": [{"pair": "Mn–Mn", "distance_Å": 4.31, "neighbours": 2, "spins": "opposed", "J_meV": -2.03}, {"pair": "Mn–Mn", "distance_Å": 4.89, "neighbours": 6, "spins": "parallel", "J_meV": -0.27}, {"pair": "Mn–Mn", "distance_Å": 6.52, "neighbours": 6, "spins": "opposed", "J_meV": -0.88}]}, "structure": {"cell": {"a": 4.892, "c": 8.624}, "sites": [["Mn", "2b", 0, 0, 0], ["Pt", "2c", "1/3", "2/3", 0.25], ["Ti", "2d", "2/3", "1/3", 0.25], ["O", "12i", 0.0103, 0.3318, 0.6227]], "relaxed_in": "r²SCAN+U (U = 1.7 eV on Mn and 1.4 eV on Ti)", "starting_structure": "a calculated one from the Alexandria database"}, "ground_state": {"method": "r²SCAN+U", "program": "dft", "energy_above_hull_meV_per_atom": 102, "magnetic_order": "antiferromagnetic"}, "notes_on_the_results": {"notes": ["They are fitted to E = −Σ J e·e over pairs of unit vectors, so a positive J favours parallel spins. There are 4 couplings, out to 8.6 Å, which take in those of longer bonds. Of the couplings, 1 is too small to tell from none, and taken as none. The fit has no separate term for 2 bonds within that reach, the shortest at 6.52 Å, so their couplings are either missing or taken in by others. The fit misses the energies by 0.01 meV per spin, where those energies span 9.4 meV per spin.", "All of one atom's couplings add up to: Mn +7.76 meV. In such a sum each counts as positive where it favours this order. In the model, parallel spins lie 9.4 meV per spin above this order, with the structure held.", "In the model this order is stable against every small turn, so no spiral, canting or other order lies lower."]}, "run_times": {"this_property": ["r²SCAN+U single point, 2 runs (18 atoms, 75 k-points, spin-polarised): 16 to 17 s each on 4 vCPUs (Intel Xeon).", "r²SCAN+U single point, 9 runs (36 atoms, spin-polarised): from 8 s to 45 s (both of those: 24 k-points) on 16 vCPUs, summing to 2.2 min.", "UppASD, classical Heisenberg Monte Carlo temperature scan with the model's ground state and spin waves (2 spins and 14 couplings per cell, supercells of some thousands of spins): 18 s on 16 vCPUs (AMD EPYC).", "Together these used 42 vCPU-minutes."]}}